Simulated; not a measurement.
{"formula": "Nb2Co12P7", "space_group": "P-6", "property": "magnetic moments under pressure", "method": {"name": "r²SCAN, from cells of slightly less and more volume with the shape and atoms relaxed, at 0 K", "program": "dft", "known_error": "In our tests of r²SCAN on three strongly magnetic metals, the net moment's fall with pressure was within 12% of the measured one in two of them, but three times too small in YFe₂, and in 29 crystals whose d ln m/d ln V was 1 or more, another meta-GGA found no magnetic order in half, and typically differed by a factor of two in the rest."}, "notes": ["The remaining notes are on the crystal's structure and ground state.", "r²SCAN can give a metal moments that are too large, or that the real one lacks, and can choose the wrong order."], "values": {"log_moment_slope_with_log_volume": 1.28, "hydrostatic_bulk_modulus_GPa": 241}, "structure": {"cell": {"a": 8.804, "c": 3.498}, "sites": [["Nb", "1a", 0, 0, 0], ["Nb", "1d", "1/3", "2/3", 0.5], ["Co", "3j", 0.1013, 0.3981, 0], ["Co", "3j", 0.3895, 0.2132, 0], ["Co", "3k", 0.0541, 0.7721, 0.5], ["Co", "3k", 0.5366, 0.1047, 0.5], ["P", "1e", "2/3", "1/3", 0], ["P", "3j", 0.081, 0.6296, 0], ["P", "3k", 0.2561, 0.0437, 0.5]], "relaxed_in": "r²SCAN", "starting_structure": "a calculated one from the Materials Project"}, "ground_state": {"method": "r²SCAN", "program": "dft", "energy_above_hull_meV_per_atom": 0, "magnetic_order": "ferromagnetic"}, "notes_on_the_results": {"notes": ["With 2% less and more volume (steps of 0.02 in ln V), and the shape and atoms relaxed, in the same magnetic order, the pressure changes by +5.04 and −4.59 GPa, which is a bulk modulus of 241 GPa. Each 1% of volume changes a by 0.30% and c by 0.39%.", "The integral of the spin density's size, which is 0.57 μB per atom, changes by −2.56% when squeezed and by +2.57% when stretched, so d ln m/d ln V is 1.28. The net moment changes by −0.229 and +0.230 μB per formula unit."]}, "run_times": {"this_property": ["r²SCAN relaxation in a fixed cell, 5 runs (21 atoms, 504 k-points, spin-polarised): from 73 s (1 step) to 3.6 min (5 steps) on 16 vCPUs (AMD EPYC), summing to 12 min."]}}